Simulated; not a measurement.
{"formula": "PbTiO3", "space_group": "Imma", "property": "band gap", "method": {"name": "HSE06, without phonons or spin–orbit coupling, but for the values that name the coupling", "program": "dft", "known_error": "In our tests on 25 oxides of early transition metals to which it gave 2 to 4 eV, HSE06 missed the measured gap, mostly an edge of absorption, by 0.4 eV on average, and was usually too wide."}, "notes": ["The change that spin–orbit coupling makes to the gap is from HSE06 made self-consistent with it.", "Coordinates of k are in the reciprocal axes of the conventional cell.", "The remaining notes are on the crystal's structure and ground state.", "A real form can lie above another if it is made at high pressure or temperature. DFT can also misrank two forms, as r²SCAN puts rutile above anatase, and hcp Co above bcc."], "caution": "The crystal's structure or ground state is in some doubt; see the notes after the results.", "structure": {"cell": {"a": 5.564, "b": 7.861, "c": 5.57}, "sites": [["Pb", "4e", 0, 0.25, 0.4992], ["Ti", "4a", 0, 0, 0], ["O", "4e", 0, 0.25, 0.9778], ["O", "8g", 0.25, 0.0114, 0.25]], "relaxed_in": "r²SCAN", "starting_structure": "a calculated one from the Open Quantum Materials Database"}, "values": {"band_gap_eV": 2.68, "gap_type": "direct", "valence_top_at": "zone-boundary point k = (0, 1, 0)", "conduction_bottom_at": "zone-boundary point k = (0, 1, 0)", "least_direct_gap_eV": 2.68, "band_gap_with_spin_orbit_eV": 2.64, "gap_type_with_spin_orbit": "indirect, but nearly direct", "least_direct_gap_with_spin_orbit_eV": 2.65}, "ground_state": {"method": "r²SCAN", "program": "dft", "energy_above_hull_meV_per_atom": 29, "band_gap_eV": 1.87, "band_gap_with_spin_orbit_eV": 1.83, "magnetic_order": "none"}, "notes_on_the_results": {"notes": ["The conduction bands are as low at Γ, to within 0.01 eV.", "The remaining notes are on the crystal's structure and ground state.", "The crystal's relaxation began in space group Pnma with 20 atoms in the primitive cell, and ended within 0.03 Å of the higher symmetry of space group Imma.", "The crystal lies 29 meV per atom above another structure of this formula, a measured one (COD 2107521) in space group P4mm."]}, "run_times": {"this_property": ["HSE06 single point with band energies, 2 runs (10 atoms): 7 s (3×3×3 k-mesh, bands at 1 k-point) and 15 s (4×4×4 k-mesh, bands at 2 k-points) on 16 vCPUs (AMD EPYC).", "HSE06+SOC single point with band energies (10 atoms, 3×3×3 k-mesh, bands at 1 k-point): 31 s on 16 vCPUs (AMD EPYC).", "Together these used 14 vCPU-minutes."]}}